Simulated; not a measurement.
{"formula": "Mn2SiO4", "space_group": "Pnma", "property": "relaxed structure and ground state", "method": {"name": "PBE0", "program": "dft", "in_general": "The crystal is relaxed with density functional theory in a plane-wave PAW code, using PBE0, a hybrid functional with a quarter of exact exchange, with spin. DFT starts from a learned potential's guess (PET-MAD or PET-OMat) where that lies near the starting structure, and from the starting structure too where the guess goes far. A few collinear magnetic orders are tried wherever a moment survives, and the relaxation keeps the starting symmetry unless such an order lowers it. All this is at 0 K, for perfectly ordered crystals, without zero-point energy, spin–orbit coupling, a Hubbard U or long-range dispersion forces. Here r²SCAN relaxes each crystal first and searches its magnetic orders. PBE0 then relaxes it again on a coarser k-mesh, and its energy is corrected to the usual mesh by the change that r²SCAN shows between the two. In HSE06, where we tested it, that leaves an error of about 2 meV per atom in an insulator, and up to 20 in a metal. Where both functionals give a crystal no moments and a gap of over 0.15 eV, and r²SCAN shows that the coarser mesh displaces its structure, that is corrected in the same way."}, "values": {"volume_Å3_per_atom": 11.6, "density_g_per_cm3": 4.13, "formation_energy_eV_per_atom": -2.414, "band_gap_eV": 4.52, "least_direct_gap_eV": 4.52, "magnetic_order": "antiferromagnetic", "net_spin_moment_μB_per_formula_unit": 0.0, "largest_atomic_spin_moment_μB": 4.26}, "structure": {"cell": {"a": 10.602, "b": 6.262, "c": 4.893}, "sites": [["Mn", "4a", 0, 0, 0], ["Mn", "4c", 0.2188, 0.25, 0.4871], ["Si", "4c", 0.4037, 0.25, 0.9267], ["O", "4c", 0.0466, 0.25, 0.711], ["O", "4c", 0.4064, 0.25, 0.2576], ["O", "8d", 0.1634, 0.5413, 0.2867]], "relaxed_in": "PBE0", "starting_structure": "a measured one from the Crystallography Open Database", "before_relaxation": {"space_group": "Pnma", "cell": {"a": 10.6, "b": 6.258, "c": 4.903}, "sites": [["Mn", "4a", 0, 0, 0], ["Mn", "4c", 0.2197, 0.25, 0.488], ["Si", "4c", 0.4034, 0.25, 0.9275], ["O", "4c", 0.044, 0.25, 0.711], ["O", "4c", 0.4069, 0.25, 0.2577], ["O", "8d", 0.1636, 0.5417, 0.2874]]}}, "measured": ["Measured at an unlisted temperature: a = 10.600 Å, b = 6.258 Å and c = 4.903 Å (Yamazaki and Toraya, Journal of Applied Crystallography, 1999; COD 9015849). The relaxed volume is 0.1% smaller. In the measured cell, the relaxed fractional coordinates put every atom within 0.03 Å of its measured place."], "notes_on_the_results": {"notes": ["Relaxed Mn₂SiO₄: space group Pnma, 28 atoms in the primitive cell, 11.60 Å³ per atom, 4.13 g/cm³", "Neighbours: Mn1 has 6 O (2 at 2.17, 2 at 2.20 and 2 at 2.24 Å) [MnO₆ octahedron, angles 72 to 108°]. Mn2 has 6 O at 2.13 to 2.33 Å [MnO₆ octahedron, angles 68 to 116°]. Si has 4 O (1 at 1.62, 2 at 1.64 and 1 at 1.66 Å) [SiO₄ tetrahedron, angles 103 to 115°]. O1 has 1 Si at 1.66 Å and 3 Mn (1 at 2.13 and 2 at 2.17 Å). O2 has 1 Si at 1.62 Å and 3 Mn (2 at 2.20 and 1 at 2.28 Å). O3 has 1 Si at 1.64 Å and 3 Mn (1 at 2.15, 1 at 2.24 and 1 at 2.33 Å). The shortest Mn–Si distance is 2.80 Å, Mn–Mn 3.13 Å and Si–Si 3.81 Å.", "Formation energy: −2.414 eV per atom, from antiferromagnetic δ-Mn (space group Im-3m, not its usual form), Si (space group Fd-3m) and O₂ molecules.", "Magnetism: antiferromagnetic, with no net moment. Spins are parallel out to 3.37 Å, and opposed in all of the Mn1–Mn2 pairs at 3.68 Å and in all at 3.76 Å. The spins form alternating (001) layers, 2.4 Å apart. The moments within atomic spheres, whose radii are about 0.4 of each atom's shortest bond and so grow with it, are Mn1 ±4.26, Mn2 ±4.24, O1 ±0.03, O2 ±0.07 μB. r²SCAN searched the magnetic orders from 37 collinear starts, and its best with opposed spins was then relaxed in PBE0, as were parallel spins. In PBE0 it lies 27 meV per Mn below them. In r²SCAN itself, the best order with opposed spins lies 38 meV per Mn below parallel spins.", "r²SCAN had relaxed the crystal to 11.50 Å³ per atom.", "Band gap (PBE0): 4.52 eV, direct, at Γ. The valence bands are as high at the zone-boundary point k = (0.5, 0, 0), to within 0.01 eV. On this structure r²SCAN's gap is 2.27 eV, and direct. Here k is in the reciprocal axes of the conventional cell."]}, "run_times": {"this_calculation": ["The learned potential PET-OMat, first guess at the structure, which DFT may not use (28 atoms): 11 s on 4 vCPUs (Intel Xeon).", "r²SCAN single point, 25 runs (spin-polarised): from 16 s (28 atoms, 16 k-points, light settings) to 68 s (28 atoms, 36 k-points) on 4 vCPUs, summing to 14 min.", "r²SCAN single point, 20 runs (spin-polarised): from 6 s (28 atoms, 16 k-points, light settings) to 49 s (28 atoms, 120 k-points) on 16 vCPUs, summing to 6.2 min.", "r²SCAN relaxation, 3 runs (28 atoms, 36 k-points, spin-polarised, 6 steps): 39 s to 1.7 min each on 16 vCPUs, summing to 3.5 min.", "PBE0 single point, 4 runs (28 atoms, 18 k-points, spin-polarised): 2.0 to 2.5 min each on 16 vCPUs (AMD EPYC), summing to 9.0 min.", "PBEsol+U single point, 2 runs (28 atoms, 8 k-points, spin-polarised): 21 to 22 s each on 4 vCPUs (Intel Xeon).", "PBE0 relaxation, 2 runs (28 atoms, 18 k-points, spin-polarised): 6.0 min (5 steps) and 10 min (6 steps) on 16 vCPUs (AMD EPYC).", "r²SCAN single point with band energies, 2 runs (28 atoms, 120 k-points, spin-polarised): 54 s (bands at 25 k-points) and 79 s (bands at 89 k-points) on 16 vCPUs (Intel Xeon).", "PBE0 single point with band energies (28 atoms, 30 k-points, bands at 3 k-points, spin-polarised): 6.7 min on 16 vCPUs (Intel Xeon).", "Together these used 13 vCPU-hours."]}}